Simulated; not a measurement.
{"formula": "Na3Mg2US6", "space_group": "C2/m", "property": "relaxed structure and formation energy", "method": {"name": "r²SCAN", "program": "dft", "known_error": "On compounds of Pa to Cm in our tests, with or without rVV10, it missed over 50 measured formation enthalpies by 0.07 to 0.08 eV per atom and 147 volumes by 2.2% on average. Its competing phases and elements may have used any of our builds. Put on one zero, their energies agreed within 0.13 meV per atom in nine of ten, but about one magnetic run in fifty ended in another state."}, "notes": ["A learned potential took the relaxation's first steps, and DFT finished it. No distortion of lower symmetry was looked for, except any that an order of spins or orbitals brings, so the crystal may be unstable against one.", "The values with spin–orbit coupling rest on a further run, with no atom moved and the spins started along c. All the others leave it out. With Pa to Cm we haven't tested the coupling's effect on the formation energy against measurement, and it can differ much between functionals and between programs.", "The hull is built from a list of measured and predicted phases of these elements, in the same method. Most of those were relaxed by a learned potential and then loosely by DFT, which in a few left the potential's cell as it was.", "In our tests the cohesive energies of Th to Cm missed by up to 1 eV per atom.", "A label such as Na1 counts that element's sites, in the structure's order.", "The formation energy is relative to bcc Na, hcp Mg, α-U and orthorhombic S₈.", "Our list of phases has no other structure of this formula, so none was compared.", "A partly filled 5f shell has several states in r²SCAN, and a calculation can end in one that is up to 0.1 eV per atom above the lowest, with another gap and another ranking of the magnetic orders.", "The moments on uranium are the spins alone, without the orbital moment, which opposes the spin and is usually as large or larger. The real moments on uranium, and their order, may be quite different, or they may vanish.", "Uranium has no stable isotope, so this crystal is radioactive.", "Its gap is called direct or indirect in the zone of the magnetic cell, which is twice as large as the crystal's primitive cell and folds its bands. r²SCAN puts the filled 5f levels of uranium too high and the empty ones too low, so the real gap may be much wider than r²SCAN's.", "With spin–orbit coupling a gap in r²SCAN is usually too narrow, so it needn't be nearer the real one than the gap without.", "r²SCAN can choose the wrong magnetic order, or give one to a crystal that really has none."], "caution": "Some of these results are doubtful; see the notes after them.", "values": {"formation_energy_eV_per_atom": -1.639, "energy_above_hull_meV_per_atom": 0, "cohesive_energy_eV_per_atom": 4.13, "band_gap_eV": 1.59, "gap_is_direct": true, "least_direct_gap_eV": 1.59, "density_g_per_cm3": 3.66, "volume_Å3_per_atom": 20.72, "magnetic_order": "antiferromagnetic", "kind_of_order_is_decided_in_this_method": false, "net_moment_μB_per_formula_unit": 0.0, "formation_energy_with_spin_orbit_eV_per_atom": -1.648, "band_gap_with_spin_orbit_eV": 1.33, "dimensions_of_bonding": 3, "is_polar": false, "nearest_neighbours_Å": {"U–S": 2.63, "Mg–S": 2.64, "Na–S": 2.87}, "neighbours": {"Na1": "6 S (4 at 2.87 and 2 at 2.88 Å) [NaS₆ octahedron, angles 83 to 97°]", "Na2": "6 S (4 at 2.87 and 2 at 2.88 Å) [NaS₆ octahedron, angles 83 to 97°]", "Mg": "6 S at 2.64 Å [MgS₆ octahedron]", "U": "6 S at 2.63 Å [US₆ octahedron]", "S1": "1 U at 2.63 Å, 2 Mg at 2.64 Å and 3 Na at 2.88 Å", "S2": "1 U at 2.63 Å, 2 Mg at 2.64 Å and 3 Na at 2.87 Å"}, "shortest_distances_of_other_pairs_Å": {"Na–Na": 3.8, "Mg–Mg": 3.81, "Mg–U": 3.81, "Na–Mg": 3.96, "Na–U": 3.97}, "lowest_mixture_of_other_formulas": [{"formula": "Na3US4", "space_group": "P2/c", "share_of_atoms": 0.667, "formation_energy_eV_per_atom": -1.597, "structure_is_from": "Alexandria"}, {"formula": "MgS", "space_group": "Fm-3m", "share_of_atoms": 0.333, "formation_energy_eV_per_atom": -1.677, "structure_is_from": "the Materials Project"}], "energy_above_that_mixture_meV_per_atom": -15}, "structure": {"cell": {"a": 6.594, "b": 11.422, "c": 6.957, "beta": 108.4}, "sites": [["Na", "2a", 0, 0, 0], ["Na", "4g", 0, 0.3323, 0], ["Mg", "4h", 0, 0.1666, 0.5], ["U", "2d", 0, 0.5, 0.5], ["S", "4i", 0.2414, 0, 0.72], ["S", "8j", 0.2395, 0.3338, 0.7207]], "relaxed_in": "r²SCAN", "before_relaxation": {"source": "a calculated one from the Alexandria database", "space_group": "C2/m", "cell": {"a": 6.615, "b": 11.459, "c": 7.021, "beta": 108.3}, "sites": [["Na", "2a", 0, 0, 0], ["Na", "4g", 0, 0.3323, 0], ["Mg", "4h", 0, 0.1664, 0.5], ["U", "2d", 0, 0.5, 0.5], ["S", "4i", 0.2415, 0, 0.7185], ["S", "8j", 0.2388, 0.3342, 0.7192]]}}, "notes_on_the_results": {"notes": ["The lowest orders that were compared lie within 1 meV per magnetic atom of each other, so in this method the crystal would order only below about 10 K, if at all, unless other pairs of spins couple more strongly.", "Through its 6 S, each Na shares edges with 6 Na, 4 Mg and 2 U, and corners with 4 Mg and 2 U. Through its 6 S, Mg shares edges with 6 Na, 3 Mg and 3 U, and corners with 6 Na. Through its 6 S, U shares edges with 6 Na and 6 Mg, and corners with 6 Na.", "The relaxed crystal is itself among the listed phases, one from Alexandria.", "The magnetic order is undecided, since the lowest states are too close to rank with confidence.", "The gap depends on the order: in r²SCAN and on the same k-points, another state, with a net moment of 1.0 μB per formula unit, has a gap that is 0.07 eV narrower."]}, "run_times": {"relaxation_and_ground_state": ["The learned potential PET-OMat, first guess at the structure, which DFT may not use (12 atoms): 8 s on 4 vCPUs (Intel Xeon).", "r²SCAN single point, 8 runs: from 11 s (12 atoms, 36 k-points, light settings) to 31 s (24 atoms, 20 k-points, spin-polarised, light settings) on 4 vCPUs (Intel Xeon), summing to 3.0 min.", "r²SCAN single point, 5 runs (spin-polarised): from 16 s (24 atoms, 18 k-points, light settings) to 43 s (24 atoms, 96 k-points) on 16 vCPUs (Intel Xeon), summing to 1.9 min.", "r²SCAN relaxation (12 atoms, 36 k-points, spin-polarised, 6 steps): 32 s on 16 vCPUs (AMD EPYC).", "r²SCAN single point with band energies, 4 runs (24 atoms, spin-polarised): from 12 s (12 k-points, bands at 14 k-points) to 60 s (96 k-points, bands at 68 k-points) on 16 vCPUs (Intel Xeon), summing to 2.3 min.", "r²SCAN+SOC single point with band energies, 2 runs (24 atoms, 12 k-points): 22 s (bands at 14 k-points) and 62 s (with a search for the band edges over many further k-points) on 16 vCPUs.", "Together these used 1.9 vCPU-hours."]}}